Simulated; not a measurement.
{"formula": "U2O(PO4)2", "space_group": "Cmce", "property": "Bader charges", "method": {"name": "r²SCAN+U (U = 1 eV on uranium), with Bader's analysis of the density", "program": "our DFT code", "known_error": "In our tests on over 100 crystals, our DFT code's and VASP's mean charges of an element differed by 0.01 e in the median, and by about 0.3 e at most, in perchlorates, where our DFT code's match a calculation with all the electrons."}, "notes": ["Sites are numbered by element in the order of the structure's list, and are given only where an element's atoms differ by 0.05 e or more.", "A Bader charge is not an oxidation state: in a salt it's usually smaller, and in an alloy it also counts how the atoms share the space.", "Our own script averages the atoms' charges, and gives any maximum of the density on a bond between two like atoms of a non-metal or metalloid to those atoms.", "The values leave out spin–orbit coupling.", "The remaining notes are on the crystal's structure and ground state.", "The ground state's moments on uranium are the spins alone, without the orbital moments that spin–orbit coupling brings. The real moments on uranium, and their order, may be quite different, or they may vanish.", "In our tests on UO₂, CeO₂ and CeF₃, the gap in r²SCAN+U was about 1 to 3 eV too narrow (against the measured gaps in Chen and Kaltsoyannis, J. Phys. Chem. C 126, 11426, 2022; Lukens et al., Chemical Science, 2023; and Itoh et al., Journal of Luminescence, 2009).", "With spin–orbit coupling a gap in r²SCAN+U is usually too narrow, so it needn't be nearer the real one than the gap without.", "r²SCAN+U can choose the wrong magnetic order, or give one to a crystal that really has none."], "structure": {"cell": {"a": 7.117, "b": 9.054, "c": 12.75}, "sites": [["U", "8f", 0, 0.2082, 0.0698], ["P", "8f", 0, 0.1092, 0.3575], ["O", "4a", 0, 0, 0], ["O", "8f", 0, 0.0576, 0.6231], ["O", "8f", 0, 0.1407, 0.2412], ["O", "16g", 0.1689, 0.1827, 0.4147]], "relaxed_in": "r²SCAN+U (U = 1 eV on uranium)", "starting_structure": "a calculated one from the Materials Project"}, "values": {"mean_charges_e": {"U": 2.76, "P": 3.89, "O": -1.48}, "charges_of_unlike_sites_e": {"O1": -1.19, "O2": -1.5, "O3": -1.52, "O4": -1.52}, "mean_basin_volumes_Å3": {"U": 17.1, "P": 2.8, "O": 17.1}}, "ground_state": {"method": "r²SCAN+U", "program": "our DFT code", "energy_above_hull_meV_per_atom": 0, "magnetic_order": "antiferromagnetic"}, "notes_on_the_results": {"notes": ["The basins leave out 6% of the cell, where the density is under 0.001 electrons per bohr³."]}, "run_times": {"this_property": ["Our DFT code, r²SCAN+U single point with Bader charges (26 atoms, 96 k-points, spin-polarised): 1.7 min on 16 vCPUs (AMD EPYC)."]}}